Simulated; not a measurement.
{"formula": "Li2PbGeSe4", "space_group": "I-42m", "property": "refractive index and optical absorption", "method": {"name": "r²SCAN with spin–orbit coupling, by independent particles, with the shift that would give HSE06's gap without the coupling, and without excitons, local fields or phonons", "program": "dft", "known_error": "In our tests it missed 15 measured gaps of compounds of Tl, Pb or Bi by 0.4 eV on average, mostly too low, and eight refractive indices were 4% too high."}, "notes": ["Each transition is smeared by 0.1 eV, which limits how well an onset is placed.", "The remaining notes are on the crystal's structure and ground state.", "Without spin–orbit coupling, the gap in r²SCAN of a compound of Pb, Bi or Po can be far wider than the real one, as it is in PbTe and Bi₂Te₃.", "With spin–orbit coupling a gap in r²SCAN is usually too narrow, so it needn't be nearer the real one than the gap without."], "caution": "Some of these results are doubtful; see the notes after them.", "values": {"refractive_index_at_long_wavelengths": 2.88, "electronic_permittivity": 8.32, "refractive_index_at_589_nm": 3.48, "refractive_index_at_589_nm_by_polarisation": {"across c": 3.46, "along c": 3.53}, "birefringence_at_long_wavelengths": 0.043, "birefringence_at_589_nm": 0.072, "abbe_number": null, "onset_of_direct_absorption_at_1_per_μm_eV": 1.77, "onset_above_band_gap_eV": 0.18, "onset_of_direct_absorption_at_10_per_μm_eV": 2.3, "direct_absorption_at_589_nm_per_μm": 6.5, "efficiency_of_an_ideal_solar_cell_0.5_μm_thick_by_direct_absorption_percent": 23.8}, "structure": {"cell": {"a": 6.863, "c": 8.152}, "sites": [["Li", "4d", 0, 0.5, 0.25], ["Pb", "2a", 0, 0, 0], ["Ge", "2b", 0, 0, 0.5], ["Se", "8i", 0.1997, 0.1997, 0.3354]], "relaxed_in": "r²SCAN", "starting_structure": "a calculated one, made by putting other elements into a structure from the Materials Project or the Crystallography Open Database and relaxing it with the learned potential PET-OMat"}, "ground_state": {"method": "r²SCAN", "program": "dft", "energy_above_hull_meV_per_atom": 0, "magnetic_order": "none"}, "notes_on_the_results": {"notes": ["Every transition is moved up by 0.47 eV, which without the coupling would make the least direct gap 2.50 eV, as in HSE06. The coupling narrows r²SCAN's least direct gap by 0.74 eV, to 1.30 eV, which the shift makes 1.77 eV. It narrows r²SCAN's band gap by 0.78 eV, and the same change turns the 2.37 eV in HSE06 into 1.58 eV.", "The absorption at 589 nm is rough: near that height above the edge, a sum on this k-mesh without the coupling is up to 20% off the converged absorption. The absorption that is given below without the coupling is the converged one.", "Some polarisation reaches 1 per μm at 1.77 eV, and at 1.91 eV all of them do, a spread of 0.14 eV. By axis, it is first reached at 1.77 eV across c and 1.91 eV along c.", "Up to 9 eV, the mean ε₂, smoothed by 0.1 eV, has peaks of 10 at 3.1 eV and 8.4 at 6.7 eV.", "Light of 589 nm lies above the direct gap, so the index there is the real part of a complex one, which we haven't tested and which can change fast with the wavelength. The mean index rises by 0.3932 from 656 to 486 nm, for an Abbe number of 6.3, which doesn't count, since the crystal absorbs at or near those wavelengths.", "Sunlight (AM1.5G) offers 26.1 mA/cm² above the band gap of 1.58 eV, of which a film 500 nm thick on a mirror, with no reflection at its front, absorbs 20.3 by direct transitions. With only the radiative loss of a perfect absorber with that gap, a film's efficiency would be 23.8%.", "Without the coupling, by the same functional and shift, absorption would reach 1 per μm at 2.55 eV, which is 0.18 eV above its band gap of 2.37 eV; the index at 589 nm would be 3.16; a film's efficiency would be 10.9%."]}, "run_times": {"this_property": ["r²SCAN single point, 2 runs (8 atoms): 10 s (75 k-points) and 16 s (192 k-points) on 4 vCPUs (Intel Xeon).", "HSE06 single point with band energies (8 atoms, 75 k-points, bands at 7 k-points): 27 s on 16 vCPUs (Intel Xeon).", "r²SCAN+SOC single point with band energies (8 atoms, 75 k-points, with a search for the band edges over many further k-points): 14 s on 16 vCPUs (Intel Xeon).", "r²SCAN+SOC single point with independent-particle optics (8 atoms, 4×4×4 k-mesh, 20×20×20 k-mesh for the optics, 170 bands): 11 min on 16 vCPUs (Intel Xeon).", "r²SCAN single point with independent-particle optics (8 atoms, 4×4×4 k-mesh, 20×20×20 k-mesh for the optics, 85 bands): 90 s on 16 vCPUs (Intel Xeon).", "r²SCAN single point with independent-particle optics (8 atoms, 5×5×5 k-mesh, 85 bands, k·p interpolation between the k-points): 43 s on 4 vCPUs (Intel Xeon).", "Together these used 3.7 vCPU-hours."]}}